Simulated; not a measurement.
{"fragment": "Al(dmap)(CH3)", "formula": "AlC6H15NO", "covered_by": "O*, 20 in the cell, or 10.9 a nm²", "abbreviations": {"dmap": "1-dimethylamino-2-propoxide, C5H12NO"}, "face": "θ-CuAl₂(001)", "about": "Part of a network of reactions for the thermal atomic layer deposition of CuAl2 on itself. The slab was cut from the crystal at rev-vdW-DF2's lattice (a = 6.044, c = 4.870 Å), and is 7.1 Å thick, with its lowest 55% of atoms held and Al outermost. In rev-vdW-DF2 it had the lowest surface energy of 29 endings of 9 low-index faces that aren't polar, each in its smallest cell, at chemical potentials midway between those of the film's equilibria with its two neighbouring solids. In rev-vdW-DF2's tests of this slab with Cl, CO and an adatom, a finer k-mesh than the energies' moved an energy of adsorption by up to 0.07 eV (5.8%), a wider cell (where the site was the same) by 0.02 eV (1.8%), and more held layers by 0.10 eV (8.0%), where the percentages are of those energies' mean size. The film is taken to be this form of the crystal, though it may grow in another, or be amorphous.", "method": "Plane-wave PAW DFT in our DFT code. rev-vdW-DF2 made the structures and vibrations, from starts that learned potentials proposed, and r²SCAN+rVV10, optB88-vdW and RPBE are single points on those structures. optB88-vdW is close kin to rev-vdW-DF2, so their agreement shows little. RPBE has no dispersion, so it binds large fragments too weakly, to the slab and to each other. A star marks what is adsorbed. Energies are electronic, with no zero-point energy unless they say so. PET-MAD ran with D3 dispersion. The slab is Al80Cu30, with its lowest 60 atoms held, in a cell of 1.83 nm² by 27.5 Å, with a dipole correction. Its k-mesh is 2×2 shifted for structures and 3×3 for energies, which are extrapolated from a Gaussian smearing of 0.2 eV. Each energy had a search for lower electronic states. rev-vdW-DF2's also tested for a magnet, and the other methods have spin only where it found one. In a bond or a structure the slab's atoms are marked (s) and the layer's (l), and z is from the slab's highest atom under the layer alone. Atoms count as bonded within 1.22 times the sum of their covalent radii plus 0.1 Å, and hollows of different stacking aren't told apart. Wavenumbers are with the slab held still, so by the reduced mass the stretch of a bond to one of its atoms is too low, by up to about half where that atom is much the lighter. The layer is held still too, so the stretch of a heavy atom's bond to one of its light atoms can be several times too low. The layer's copies are spectators, and whatever the equation names is added to them. Every structure has that same count, which stay whole on the slab but are arranged anew, and its energy is taken against the layer alone, as its own search arranged it, which needn't be the lowest way. What is added can squeeze the spectators into the rest of a small cell, which can cost more than on a wide face at this coverage. Only a metal atom that is added, bare or in a complex, may bond to spectators, and not if one of its ligands is their like. Any other bond to one counts as another species, and so as another step. Whether such a layer would form, or last at a process's temperature, isn't tested here.", "the_layer_alone_in_rev-vdW-DF2": {"copies_by_their_bonds": {"O to 3 Al": 16, "O to 2 Al and 1 Cu": 3, "O to 4 Al": 1}, "copies_under_a_slab_atom": 1, "it_rebuilds_the_face": "It moves atoms of the slab by up to about 1.0 Å."}, "known_errors": ["Against 9 binding energies of H, O and small molecules on Ru, Rh and Ir, derived from measurements, the mean absolute error was 0.33 eV (29% of the mean size) in rev-vdW-DF2, 0.49 (43%) in r²SCAN+rVV10, 0.33 (29%) in optB88-vdW and 0.29 (25%) in RPBE. In rev-vdW-DF2, all of them were too strong. RPBE's error is mostly that of NH₃ and two alkanes, which it binds too weakly or not at all. In rev-vdW-DF2, 7 differences between them of over 0.2 eV (0.61 on average) were 25% off, and 100% had the right sign. So rev-vdW-DF2 missed our pass mark (0.2 eV and 25%, with differences under 50% off and 85% right in sign). Trends between faces are barely tested. No measured case had a halogen, a precursor or a large ligand, or was on Mo or a compound.", "In all 26 whole reactions that were checked against tabulated enthalpies (of metal halides, carbonyls and RuO₄), all four methods put the way from the gaseous precursor to the film too far uphill, by a mean 1.6 to 1.9 eV a molecule (47% to 57% of the mean size). Their spread doesn't show this error, and how it's shared among the steps is unknown.", "That check is of clean faces. Among spectators only two values were checked, water's binding among O on Ru and CO's barrier to burning among O on Rh (with 0.44 of a layer, against the measured 0.5), and the mean absolute error was 0.18 eV (20% of the mean size) in rev-vdW-DF2, 0.33 (37%) in r²SCAN+rVV10, 0.18 (21%) in optB88-vdW and 0.27 (30%) in RPBE. These are too few for a pass.", "A lower arrangement may exist. A fragment that is no step's reactant has seldom had such a start.", "Of 161 random states and tops on covered faces, a search twice as long from another seed found one lower by over 0.1 eV for 29 (18%), by 1.12 eV at most, and only a higher one for 25. It found one for 1 of the 2 that had none.", "In 14 random cases with no spin in the narrower cells, VASP's r²SCAN+rVV10 gave the saddles' heights over their two ends within 0.008 eV of this program's on average (1.0% of their mean size), and 0.04 eV at worst."], "search": "The learned potential PET-MAD relaxed 122 starts, and then 64 changes to the lowest. Some were set aside, as one of the slab's atoms left its site (7 starts); it broke up (3 starts); two spectators came within bonding distance (2 starts). Another learned potential relaxed the lowest again. DFT relaxed 4 of the proposed structures.", "reaction": "Al(solid) + 6 CH4(g) + H2O(g) + NH3(g) → Al(dmap)(CH3)* + 7 H2(g)", "its_energy_eV": {"covered": {"rev-vdW-DF2": 1.2, "r²SCAN+rVV10": 1.38, "optB88-vdW": 0.74, "RPBE": 4.09, "range": "3.35 eV, 181% of their mean size (0.64 eV without RPBE)", "signs": "agree"}, "clean": {"rev-vdW-DF2": 2.28, "r²SCAN+rVV10": 2.76, "optB88-vdW": 1.92, "RPBE": 4.77}}, "rise_from_the_clean_face_eV": {"rev-vdW-DF2": -1.09, "r²SCAN+rVV10": -1.39, "optB88-vdW": -1.17, "RPBE": -0.69, "range": "0.70 eV, 65% of their mean size (0.30 eV without RPBE)", "signs": "agree"}, "in_rev-vdW-DF2": {"bonded": "Al to 1 Al; O to 1 Al; Al to a spectator's O (×2)", "bonded_on_the_clean_face": "Al to 3 Al; O to 1 Al", "bonds_to_the_slab_Å": {"Al1–Al(s)": [2.74], "O12–Al(s)": [1.91]}, "own_bonds_Å": {"Al1–C2": 1.98, "C6–C10": 1.52, "Al1–O12": 1.87, "C10–O12": 1.46, "C10–C13": 1.53, "Al1–N16": 2.27, "C13–N16": 1.48, "N16–C17": 1.48, "N16–C21": 1.48}, "bader_charge_e": 0.83, "bader_charges_e": {"Al1": 2.44, "C2": -0.69, "C6": 0.01, "C10": 0.44, "O12": -1.41, "C13": 0.3, "N16": -1.05, "C17": 0.31, "C21": 0.3}, "work_function_eV": {"the_layer_alone": 4.5, "with_it": 3.43}, "to_the_nearest_spectators_Å": ["Al1–O(l) 1.82", "Al1–O(l) 1.93", "H11–O(l) 2.17"], "structure_Å": "Al1 0.00 0.00 2.03; C2 0.48 -1.41 3.33; H3 0.85 -2.30 2.78; H4 -0.39 -1.75 3.92; H5 1.26 -1.14 4.06; C6 2.27 2.08 3.46; H7 3.19 2.15 2.86; H8 2.18 1.05 3.82; H9 2.39 2.74 4.34; C10 1.09 2.52 2.62; H11 1.33 3.50 2.18; O12 0.89 1.57 1.54; C13 -0.27 2.69 3.30; H14 -0.93 3.21 2.58; H15 -0.20 3.32 4.20; N16 -0.88 1.37 3.62; C17 -0.53 0.97 5.00; H18 -0.91 1.71 5.71; H19 -0.98 -0.01 5.22; H20 0.56 0.88 5.11; C21 -2.36 1.45 3.55; H22 -2.75 2.11 4.34; H23 -2.68 1.85 2.58; H24 -2.78 0.44 3.67; Al(s) -0.85 -1.40 -0.17; Al(s) 1.07 2.06 -0.30; O(l) -1.54 -0.11 1.07; O(l) 0.77 -0.86 0.48; O(l) 1.62 3.74 0.04"}, "notes": ["Some of the clean face's values are from a cell of another width."], "doubts": ["Some of these results are doubtful; see the notes after them."], "notes_on_the_results": {"doubts": ["Al(dmap)(CH3)*, with the layer, moves an atom of the slab by about 1.55 Å, so it doesn't simply lie on the face as that was cut."]}, "run_times": ["a search for a fragment's layers with the learned potential PET-MAD (145 atoms): 3,817 s on 16 vCPUs (AMD EPYC).", "anneals by molecular dynamics, and relaxations with a learned potential, and not DFT (130 atoms): 143 s on one shared H100.", "relaxations with a learned potential, and not DFT, 2 runs (130 to 154 atoms): 1 s each on one shared H100.", "rev-vdW-DF2 relaxation of a slab in our DFT code, 9 runs (130 to 154 atoms): 97 to 1,009 s each on 16 vCPUs (AMD EPYC, Intel Xeon).", "rev-vdW-DF2 single point on a slab in our DFT code, with a search for lower electronic states, 6 runs (130 to 154 atoms): 44 to 694 s each on 16 vCPUs (AMD EPYC, Intel Xeon).", "a search for a fragment's poses with the learned potential PET-MAD (134 atoms): 1,344 s on 16 vCPUs (Intel Xeon).", "a search for a fragment's poses among spectators with the learned potential PET-MAD (154 atoms): 1,434 s on 16 vCPUs (AMD EPYC).", "r²SCAN+rVV10 single point on a slab in our DFT code, with a search for lower electronic states, 3 runs (130 to 154 atoms): 332 to 508 s each on 16 vCPUs (AMD EPYC, Intel Xeon).", "optB88-vdW single point on a slab in our DFT code, with a search for lower electronic states, 3 runs (130 to 154 atoms): 98 to 181 s each on 16 vCPUs (AMD EPYC, Intel Xeon).", "RPBE single point on a slab in our DFT code, with a search for lower electronic states, 3 runs (130 to 154 atoms): 82 to 169 s each on 16 vCPUs (AMD EPYC, Intel Xeon).", "rev-vdW-DF2 force constants of an adsorbate by finite differences in our DFT code, 4 runs (154 atoms): 1,196 to 4,191 s each on 16 vCPUs (AMD EPYC, Intel Xeon)."]}